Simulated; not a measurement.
{"material": "HfO2 with Al on 6.25% of the cation sites, Y on 6.25% of the cation sites and compensating vacancies on 3.12% of the O sites, stress-free", "series": ["Fluorite oxides with 2 Al on cation sites, 2 Y on cation sites and 2 anion vacancies, in a cell of 32 formula units, stress-free: the host changes", "HfO2 with n Al on cation sites, n Y on cation sites and n anion vacancies, in a cell of 32 formula units, stress-free: the number n changes", "HfO2 with 2 Al on cation sites, 2 X on cation sites and 2 anion vacancies, in a cell of 32 formula units, stress-free: the element X changes"], "method": "Plane-wave PAW DFT in our DFT code, with static nuclei, in a neutral periodic cell of 32 formula units, Hf28Al2Y2O62. Structures were searched with the learned potential PET-MAD, which also proposed the steps, and relaxed on r²SCAN+rVV10's forces at the k-point (¼, ¼, ¼). Values in r²SCAN, PBEsol and LDA are each relaxed again in that functional, on its own lattice, and HSE06's are single points on the r²SCAN+rVV10 structures. Energies, gaps and charges are taken on four k-points that include Γ, after a search for lower electronic states, which also tries spin in the main method, and in the others if the gap is narrow. A gap is between the last filled and the first empty level there, a defect's included. The smooth cutoff is centred at 570 eV, or 510 eV in HSE06. The cell's edges are free and its angles held. The polar phase's long axis is a, its polar and spacer layers alternate along b, and its polar axis is c. Space groups are those of the pure oxides. The starting state was tested for a plateau by relaxing its atoms further, towards 0.001 eV/Å, and then its cell if they moved, and any fall of over 0.5 meV per formula unit was kept. The reversed states and any minimum on a route weren't tested so. The cations are in one fixed quasi-random arrangement. Coordinations are Hoppe's effective ones, with their weighted bond lengths. The dopants' and vacancies' sites aren't searched again in the reversed state, so it can differ in energy. Uniform reversal is a climbing elastic band on which the rows of anions along c are held in step, as is the ions' net shift along a and b. The atoms are otherwise free. A barrier is its top over the starting state. That top wasn't tested for a second unstable direction, so a lower way may lie beside it. The polarisation is half the charge that a reversal moves along c, by Berry phases. Those phases, and the images' and the reversed state's energies, are at (¼, ¼, ¼). The steepest slope is the field along c at which the band's own path would run downhill throughout. Nothing is relaxed in a field, so it only estimates the intrinsic coercive field. Real films switch by nuclei and moving walls, at lower fields. The free path holds no atoms, and its barrier depends on the cell's size. It was searched with PET-MAD, on which its way between the saddles rests. The other methods have only the saddle that is highest in the main one.", "known_errors": ["The checks against measurements give mean differences, for r²SCAN+rVV10 unless another method is named. Our marks were set beforehand. A value's is in brackets, and changes between compositions or stresses have to be within 50% of their size, with 80% going the right way.", "The polarisation by the tetragonal route, against spontaneous ones inferred from Y-doped HfO2 films: 12% off on 3 values (mark 20%). This met our marks.", "That polarisation, against √3 times the remanent one of (111) HfO2 films with Ce, Y or Zr: 2.1 times as large on 5 values (mark 20%); the changes are 46% off; 2 of 2 go the right way. This missed our marks. A remanent value counts only the part of a film that is polar and switches.", "The steepest slope of a uniform reversal's energy against its polarisation, on the route where it's least, against the coercive fields along c of (111) HfO2 films with Ce, Y or Zr: 7.7 times as large on 5 values (mark 50%). This missed our marks. Films switch by nuclei and moving walls.", "Barriers have no measured values. Other dopants weren't checked, nor the effects of vacancies or strain.", "VASP's r²SCAN+rVV10 differs by 4% on 22 barriers (of 74 meV per formula unit on average).", "In undoped crystals, on 24 barriers (of 106 meV per formula unit on average), the differences from the RPA are 5% for r²SCAN+rVV10, 7% for r²SCAN, 5% for PBEsol, 9% for LDA and 12% for HSE06.", "The free path is searched twice, the second time harder, and the lower sound one is kept. ", "Our DFT code warns that the Berry phases' mesh is coarse, but 2×2×4 k-points changed 15 polarisations by 0.3% at most.", "Another quasi-random arrangement of the dopants changed 48 uniform barriers by 11% on average, and 37 meV per formula unit at most."], "doubts": ["Some of these results are doubtful; see the notes after them."], "starting_state": {"r²SCAN+rVV10": {"a_b_c_A": [5.195, 5.05, 5.052], "volume_per_cation_site_A3": 33.14, "by_element": {"Al": {"coordination": 4.6, "bond_A": 1.864, "bader_charge_e": 2.59}, "Hf": {"coordination": 6.5, "bond_A": 2.123, "bader_charge_e": 2.72}, "Y": {"coordination": 6.8, "bond_A": 2.296, "bader_charge_e": 2.26}, "O": {"coordination": 3.3, "bond_A": 2.111, "bader_charge_e": -1.39}}, "mean_anion_shifts_from_fluorite_A": {"tetragonal_along_a": 0.299, "polar_along_c": 0.155, "antipolar_along_c": 0.189}}, "gap_eV": {"r²SCAN+rVV10": 4.64, "HSE06": 5.77}}, "uniform_reversal": {"by the tetragonal structure": {"motion": "The threefold oxygens go back through their fluorite sites, and the same layers end polar.", "no_band_to_a_reversed_state": "In r²SCAN+rVV10 the reversed state relaxed to a structure nearer to the tetragonal phase. It ended 0.31 Å rms from the pure tetragonal phase, with 2 atoms over 0.7 Å from its sites, and 24% of the way to the polar phase.", "r²SCAN+rVV10": {"tetragonal_minimum": "a distorted one, in which only 52% of the Hf and Zr that could have eight bonds keep them", "anions'_mean_travel_against_the_cations_A": 0.188, "effective_charge_of_an_anion_over_that_travel_e": -2.01, "images": {"charge_switched_uC_per_cm2": [0.0, 4.6, 10.1, 15.6, 21.8, 28.5, 35.4], "energy_meV_per_formula_unit": [0.0, 4.0, 8.5, 10.3, 6.4, -3.6, -8.9], "largest_force_left_eV_per_A": 0.04}}, "top": {"r²SCAN+rVV10": {"a_b_c_A": [5.154, 5.067, 5.048], "volume_per_cation_site_A3": 32.96, "by_element": {"Al": {"coordination": 4.4, "bond_A": 1.862, "bader_charge_e": 2.59}, "Hf": {"coordination": 6.4, "bond_A": 2.124, "bader_charge_e": 2.73}, "Y": {"coordination": 7.0, "bond_A": 2.306, "bader_charge_e": 2.26}, "O": {"coordination": 3.2, "bond_A": 2.109, "bader_charge_e": -1.39}}, "mean_anion_shifts_from_fluorite_A": {"tetragonal_along_a": 0.258, "polar_along_c": 0.065, "antipolar_along_c": 0.089}}, "gap_eV": {"r²SCAN+rVV10": 4.7, "HSE06": 5.82}}}, "with the layers changing roles": {"motion": "The spacer layers turn polar as the polar ones turn into spacers. Halfway is the Pbcn structure, or the tetragonal one where the antipolar shift vanishes.", "barrier_meV_per_formula_unit": {"r²SCAN+rVV10": 34.8, "r²SCAN": 34.0, "PBEsol": 33.3, "HSE06": 33.4}, "polarisation_uC_per_cm2": {"r²SCAN+rVV10": 33.6, "r²SCAN": 32.6, "PBEsol": 34.5}, "steepest_slope_as_a_field_there_and_back_MV_per_cm": {"r²SCAN+rVV10": [7.1, 4.3], "r²SCAN": [8.9, 4.4], "PBEsol": [6.7, 4.1]}, "reversed_state's_energy_meV_per_formula_unit": {"r²SCAN+rVV10": 27.2, "r²SCAN": 25.6, "PBEsol": 25.8}, "antipolar_shift_near_halfway_A": {"r²SCAN+rVV10": 0.07, "r²SCAN": 0.07, "PBEsol": 0.06}, "r²SCAN+rVV10": {"anions'_mean_travel_against_the_cations_A": 0.365, "effective_charge_of_an_anion_over_that_travel_e": -1.97, "images": {"charge_switched_uC_per_cm2": [0.0, 3.1, 6.9, 11.9, 17.3, 22.9, 29.2, 36.0, 41.9, 47.5, 53.1, 56.8, 60.5, 64.0, 67.3], "energy_meV_per_formula_unit": [0.0, 2.3, 7.8, 12.4, 16.8, 20.4, 23.6, 27.6, 31.3, 33.7, 34.8, 34.3, 31.9, 28.9, 27.2], "largest_force_left_eV_per_A": 0.07}}, "top": {"r²SCAN+rVV10": {"a_b_c_A": [5.195, 5.068, 5.041], "volume_per_cation_site_A3": 33.18, "by_element": {"Al": {"coordination": 4.4, "bond_A": 1.871, "bader_charge_e": 2.59}, "Hf": {"coordination": 6.3, "bond_A": 2.116, "bader_charge_e": 2.73}, "Y": {"coordination": 7.3, "bond_A": 2.315, "bader_charge_e": 2.26}, "O": {"coordination": 3.1, "bond_A": 2.104, "bader_charge_e": -1.39}}, "mean_anion_shifts_from_fluorite_A": {"tetragonal_along_a": 0.286, "polar_along_c": -0.125, "antipolar_along_c": 0.125}}, "gap_eV": {"r²SCAN+rVV10": 4.47, "HSE06": 5.58}}}, "across the cation planes": {"motion": "The threefold oxygens go on through a plane of cations, by the Pbcm structure. That moves charge the opposite way to the other two routes.", "barrier_meV_per_formula_unit": {"r²SCAN+rVV10": 164.1, "r²SCAN": 174.1, "PBEsol": 157.3, "HSE06": 187.5}, "polarisation_uC_per_cm2": {"r²SCAN+rVV10": 84.8, "r²SCAN": 84.9, "PBEsol": 83.9}, "steepest_slope_as_a_field_there_and_back_MV_per_cm": {"r²SCAN+rVV10": [16.0, 13.9], "r²SCAN": [16.4, 15.2], "PBEsol": [15.1, 14.4]}, "reversed_state's_energy_meV_per_formula_unit": {"r²SCAN+rVV10": 19.8, "r²SCAN": 19.1, "PBEsol": 17.9}, "r²SCAN+rVV10": {"anions'_mean_travel_against_the_cations_A": 0.902, "effective_charge_of_an_anion_over_that_travel_e": -2.01, "images": {"charge_switched_uC_per_cm2": [0.0, 8.5, 16.1, 24.7, 34.5, 44.9, 58.0, 72.5, 89.0, 107.5, 123.9, 137.1, 148.3, 156.7, 163.5, 169.7], "energy_meV_per_formula_unit": [0.0, 9.6, 28.3, 52.1, 82.5, 109.3, 144.2, 160.8, 164.1, 154.2, 126.6, 99.6, 69.1, 47.1, 30.4, 19.8], "largest_force_left_eV_per_A": 0.05}}, "top": {"r²SCAN+rVV10": {"a_b_c_A": [5.238, 4.951, 5.03], "volume_per_cation_site_A3": 32.61, "by_element": {"Al": {"coordination": 4.8, "bond_A": 1.898, "bader_charge_e": 2.59}, "Hf": {"coordination": 6.2, "bond_A": 2.114, "bader_charge_e": 2.71}, "Y": {"coordination": 6.4, "bond_A": 2.269, "bader_charge_e": 2.23}, "O": {"coordination": 3.1, "bond_A": 2.094, "bader_charge_e": -1.38}}, "mean_anion_shifts_from_fluorite_A": {"tetragonal_along_a": 0.359, "polar_along_c": 0.629, "antipolar_along_c": 0.621}}, "gap_eV": {"r²SCAN+rVV10": 3.9, "HSE06": 5.0}}}}, "easiest_uniform_route": {"r²SCAN+rVV10": "with the layers changing roles", "r²SCAN": "with the layers changing roles", "PBEsol": "with the layers changing roles", "HSE06": "with the layers changing roles"}, "lowest_free_path_found": {"search": "PET-MAD relaxed 8 paths, towards 2 reversed states. The one that was kept, by its r²SCAN+rVV10 top, began as the route with the layers changing roles, taken as a moving front. It has 1 high summit in PET-MAD, of which r²SCAN+rVV10 refined 1.", "barrier_meV_per_formula_unit": {"r²SCAN+rVV10": 27.5, "r²SCAN": 26.0, "PBEsol": 26.1, "HSE06": 26.1}, "PET-MAD": {"deepest_well_on_the_way_under_both_polar_states_meV_per_formula_unit": 4}, "r²SCAN+rVV10": {"barrier_eV_per_cell": 0.88, "barrier_over_the_lowest_uniform_one": 0.79, "rows_of_oxygen_at_the_top": {"under a fifth of the way": 0, "on their way": 2, "over four fifths of the way": 14}}, "top": {"r²SCAN+rVV10": {"a_b_c_A": [5.218, 5.057, 5.045], "volume_per_cation_site_A3": 33.28, "by_element": {"Al": {"coordination": 4.8, "bond_A": 1.901, "bader_charge_e": 2.59}, "Hf": {"coordination": 6.4, "bond_A": 2.116, "bader_charge_e": 2.72}, "Y": {"coordination": 6.8, "bond_A": 2.296, "bader_charge_e": 2.25}, "O": {"coordination": 3.2, "bond_A": 2.108, "bader_charge_e": -1.39}}, "mean_anion_shifts_from_fluorite_A": {"tetragonal_along_a": 0.322, "polar_along_c": -0.192, "antipolar_along_c": 0.207}}, "gap_eV": {"r²SCAN+rVV10": 4.22, "HSE06": 5.33}}}, "changes": {"from": "HfO2, stress-free", "the barrier to uniform reversal with the layers changing roles, in meV per formula unit": "Not compared, as the two cases' bands pass by different structures halfway.", "the barrier to uniform reversal across the cation planes, in meV per formula unit": {"r²SCAN+rVV10": -3.6, "r²SCAN": -7.9, "PBEsol": -13.2, "HSE06": -12.6, "methods_agree_on_the_sign": "yes among these, but the polar phase isn't kept in LDA"}, "the barrier on the lowest free path found, in meV per formula unit": {"r²SCAN+rVV10": -33.4, "r²SCAN": -39.4, "PBEsol": -33.9, "methods_agree_on_the_sign": "yes among these, but the polar phase isn't kept in LDA", "note": "The two paths lead to different reversed states, by different routes, which the methods can rank differently."}, "the polarisation that reverses across the cation planes, in μC/cm²": {"r²SCAN+rVV10": 16.6, "r²SCAN": 15.6, "PBEsol": 16.2, "methods_agree_on_the_sign": "yes among these, but the polar phase isn't kept in LDA"}}, "r²SCAN+rVV10_structure_at_the_top_with_the_layers_changing_roles": {"cell_A": [[10.391, 0.0, 0.0], [0.0, 10.136, 0.0], [0.0, 0.0, 10.083]], "fractional_positions": {"Al": "0.0040 0.0070 0.0060; 0.5103 0.5002 0.5254", "Hf": "0.0124 0.9931 0.5214; 0.9945 0.2489 0.2557; 0.9902 0.2496 0.7783; 0.0070 0.5002 0.0199; 0.0028 0.4907 0.5221; 0.9924 0.7545 0.2558; 0.9768 0.7501 0.7674; 0.2319 0.0131 0.2493; 0.2606 0.0162 0.7477; 0.2638 0.2680 0.0249; 0.2563 0.2604 0.5171; 0.2415 0.4986 0.7655; 0.2632 0.7516 0.0250; 0.2411 0.7416 0.5169; 0.5022 0.9941 0.0193; 0.5163 0.0032 0.5264; 0.4908 0.2572 0.2815; 0.4889 0.2617 0.7730; 0.5153 0.4868 0.0254; 0.5122 0.7262 0.2571; 0.7374 0.9901 0.2696; 0.7377 0.9960 0.7730; 0.7593 0.2475 0.0232; 0.7657 0.2509 0.5189; 0.7419 0.4844 0.2789; 0.7309 0.4971 0.7674; 0.7547 0.7544 0.0225; 0.7594 0.7557 0.5215", "Y": "0.2477 0.5108 0.2759; 0.4912 0.7399 0.7527", "O": "0.1533 0.1406 0.1240; 0.0767 0.1017 0.3583; 0.1631 0.1073 0.6011; 0.0853 0.0819 0.8603; 0.1071 0.3846 0.1485; 0.1378 0.3650 0.4027; 0.0954 0.3652 0.6512; 0.1407 0.3694 0.8989; 0.1434 0.6384 0.1276; 0.0844 0.6242 0.3827; 0.1454 0.6054 0.6228; 0.0860 0.6271 0.8750; 0.1036 0.8900 0.1017; 0.1525 0.8735 0.3838; 0.1157 0.8660 0.6638; 0.4069 0.1337 0.1240; 0.3377 0.1301 0.3754; 0.4075 0.1229 0.6381; 0.3276 0.1581 0.8695; 0.3694 0.3775 0.1540; 0.4031 0.3831 0.4186; 0.3367 0.3549 0.6672; 0.3940 0.3945 0.8995; 0.4012 0.6300 0.1147; 0.3484 0.6943 0.3624; 0.3900 0.6024 0.6110; 0.3268 0.6460 0.8687; 0.3588 0.8799 0.1534; 0.3626 0.8814 0.5928; 0.3624 0.8960 0.8842; 0.6634 0.0989 0.1160; 0.5799 0.0932 0.3636; 0.6575 0.1200 0.6235; 0.5758 0.1025 0.8681; 0.6125 0.3570 0.1447; 0.6492 0.3409 0.3875; 0.5885 0.3826 0.6410; 0.6424 0.3564 0.8919; 0.6525 0.6134 0.1358; 0.5745 0.5753 0.3717; 0.6483 0.6188 0.6188; 0.5895 0.5993 0.8798; 0.6025 0.8593 0.1299; 0.6270 0.8495 0.3837; 0.6198 0.8770 0.6336; 0.6445 0.8643 0.8882; 0.9166 0.1303 0.1022; 0.8321 0.1380 0.3619; 0.9187 0.1418 0.6156; 0.8286 0.1491 0.8594; 0.8570 0.3757 0.1444; 0.8938 0.3811 0.3909; 0.8490 0.3842 0.6437; 0.8927 0.3886 0.8943; 0.9009 0.6326 0.1223; 0.8296 0.6393 0.3700; 0.8995 0.6379 0.6221; 0.8300 0.6449 0.8678; 0.8483 0.8699 0.1553; 0.8940 0.8800 0.3980; 0.8611 0.8865 0.6472; 0.9055 0.8896 0.9051"}}, "notes_on_the_results": {"doubts": ["The cell that is listed as the polar phase is strongly distorted, and lies 40% of the way to the tetragonal phase. The other energies count from it.", "In LDA, the polar phase distorted past our own limits for counting it as that phase, or changed its variant. It ended 0.36 Å rms from the pure polar phase, with 9 atoms over 0.7 Å from its sites, and 49% of the way to the tetragonal phase."]}, "run_times": ["tighter r²SCAN+rVV10 relaxations of the phases in our DFT code, 13 runs (94 atoms): 56 to 270 s each on 8 vCPUs (AMD EPYC, Intel Xeon).", "one route's r²SCAN+rVV10 relaxations and elastic bands in our DFT code, with starts and steps from PET-MAD, 3 runs (94 atoms): 1,139 to 2,470 s each on 8 vCPUs (Intel Xeon).", "a search for paths with PET-MAD, and its r²SCAN+rVV10 saddles in our DFT code, 2 runs (94 atoms): 777 to 779 s each on 16 vCPUs (AMD EPYC).", "r²SCAN+rVV10 single points in our DFT code, with a search for lower electronic states and Bader charges (94 atoms): 5,379 s on 8 vCPUs (Intel Xeon).", "the phases, bands and saddle relaxed again in r²SCAN, in our DFT code, with steps from PET-MAD (94 atoms): 2,269 s on 8 vCPUs (Intel Xeon).", "tighter r²SCAN relaxations of the phases in our DFT code (94 atoms): 225 s on 8 vCPUs (Intel Xeon).", "r²SCAN single points in our DFT code, with a search for lower electronic states (94 atoms): 615 s on 8 vCPUs (AMD EPYC).", "the phases, bands and saddle relaxed again in PBEsol, in our DFT code, with steps from PET-MAD (94 atoms): 2,684 s on 8 vCPUs (Intel Xeon).", "tighter PBEsol relaxations of the phases in our DFT code (94 atoms): 322 s on 8 vCPUs (Intel Xeon).", "PBEsol single points in our DFT code, with a search for lower electronic states (94 atoms): 353 s on 8 vCPUs (Intel Xeon).", "the phases, bands and saddle relaxed again in LDA, in our DFT code, with steps from PET-MAD (94 atoms): 760 s on 8 vCPUs (Intel Xeon).", "tighter LDA relaxations of the phases in our DFT code (94 atoms): 184 s on 8 vCPUs (Intel Xeon).", "LDA single points in our DFT code, with a search for lower electronic states (94 atoms): 89 s on 8 vCPUs (Intel Xeon).", "HSE06 single points in our DFT code, with a search for lower electronic states (94 atoms): 2,857 s on 16 vCPUs (AMD EPYC).", "r²SCAN+rVV10 single points in our DFT code, with a search for lower electronic states and Berry phases (94 atoms): 2,716 s on 8 vCPUs (Intel Xeon).", "r²SCAN single points in our DFT code, with a search for lower electronic states and Berry phases (94 atoms): 1,847 s on 8 vCPUs (Intel Xeon).", "PBEsol single points in our DFT code, with a search for lower electronic states and Berry phases (94 atoms): 830 s on 8 vCPUs (Intel Xeon).", "r²SCAN+rVV10 single points in our DFT code, with a search for lower electronic states, 2 runs (94 atoms): 451 to 673 s each on 8 vCPUs (AMD EPYC, Intel Xeon).", "HSE06 single points in our DFT code, with a search for lower electronic states (94 atoms): 14 s on one H100."]}